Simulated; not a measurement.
{"formula": "NbS3", "space_group": "P-1", "property": "quasiparticle band gap", "method": {"name": "G₀W₀ from r²SCAN, without phonons or spin–orbit coupling, but for the values that name the coupling", "program": "dft", "known_error": "In our tests on nine chalcogenides, nitrides and silicides of early transition metals, G₀W₀ from r²SCAN missed the measured gap by 0.15 eV on average, and was usually too wide."}, "notes": ["For the gap with spin–orbit coupling, each band edge is moved as the coupling moves it in r²SCAN.", "The DFT code gives the quasiparticle levels, and our own scripts extrapolate them in plane waves and k-points and interpolate them onto a denser mesh of k-points.", "Coordinates of k are in the reciprocal axes of the conventional cell."], "caution": "The crystal's structure or ground state is in some doubt; see the notes after the results.", "values": {"band_gap_eV": 1.1, "gap_type": "indirect", "valence_top_at": "near k = (−0.04, 0.29, 0.48)", "conduction_bottom_at": "near k = (0.46, 0, 0.13)", "least_direct_gap_eV": 1.37, "least_direct_gap_at": "near k = (0.45, −0.05, 0.24)", "numerical_error_eV": 0.07, "quasiparticle_weight_at_valence_top": 0.74, "quasiparticle_weight_at_conduction_bottom": 0.75, "gap_between_the_same_states_in_r²SCAN_eV": 0.48, "gap_between_the_same_states_with_bare_exchange_eV": 5.7, "band_gap_with_spin_orbit_eV": 1.1, "least_direct_gap_with_spin_orbit_eV": 1.37}, "measured": ["Measured: band gap 1.0 eV (photoconduction edge).", "Measured on NbS3 (type II, P21/m): band gap 0.38 eV (Peierls (CDW) gap 2Δ, below the Peierls transition, resistivity).", "Measured on NbS3 (type II, P21/m): band gap 0.38 eV (Peierls gap 2Δ of the charge-density-wave state)."], "structure": {"cell": {"a": 4.995, "b": 6.755, "c": 9.184, "alpha": 90.07, "beta": 97.19, "gamma": 90.02}, "sites": [["Nb", "2i", 0.2137, 0.0973, 0.3447], ["Nb", "2i", 0.2166, 0.6492, 0.3537], ["S", "2i", 0.0244, 0.6229, 0.8127], ["S", "2i", 0.0352, 0.133, 0.837], ["S", "2i", 0.26, 0.3661, 0.544], ["S", "2i", 0.2651, 0.8856, 0.5633], ["S", "2i", 0.3661, 0.8678, 0.1564], ["S", "2i", 0.3779, 0.3764, 0.1857]], "relaxed_in": "r²SCAN+rVV10", "starting_structure": "a calculated one from the Materials Project"}, "ground_state": {"method": "r²SCAN+rVV10", "program": "dft", "energy_above_hull_meV_per_atom": 21, "band_gap_eV": 0.47, "magnetic_order": "none"}, "notes_on_the_results": {"notes": ["G₀W₀ starts from r²SCAN without rVV10, whose gap on this structure is 0.47 eV.", "On 18 k-points, with the screening and the empty bands cut off at 100 eV, G₀W₀'s gap is an unconverged 1.00 eV. Extrapolating the mesh, from 8 and 18 points, changes that by 0.00 eV. Extrapolating the basis, by runs with harder PAW files and cutoffs of up to 260 eV on a coarser mesh, and by a remainder that is fitted to higher cutoffs in small cells, changes it by +0.11 eV. An edge lies between the mesh's points, where the correction is interpolated. The numerical error is about ±0.07 eV, mostly from the basis.", "Spin–orbit coupling changes r²SCAN's gap by under 0.02 eV.", "The remaining notes are on the crystal's structure and ground state.", "The crystal lies 21 meV per atom above another structure of this formula, one from the Materials Project in space group P2_1/m."]}, "run_times": {"this_property": ["G₀W₀@r²SCAN quasiparticle energies with their ground state, 4 runs (16 atoms): from 15 s (2 k-points, 760 bands, 100 eV screening cutoff) to 48 s (2 k-points, 1,542 bands, 165 eV screening cutoff) on 4 vCPUs (AMD EPYC), summing to 2.1 min.", "G₀W₀@r²SCAN quasiparticle energies with their ground state, 2 runs (16 atoms): 34 s (2 k-points, 2,989 bands, 260 eV screening cutoff) and 62 s (18 k-points, 760 bands, 100 eV screening cutoff) on 16 vCPUs.", "r²SCAN+rVV10 single point with band energies (16 atoms, 84 k-points, bands at 10 k-points): 6 s on 16 vCPUs (AMD EPYC).", "r²SCAN+rVV10 single point with band energies (16 atoms, 84 k-points, bands at 5 k-points): 12 s on 4 vCPUs (Intel Xeon 6975P-C).", "r²SCAN single point, 2 runs (16 atoms): 10 s (36 k-points) and 17 s (128 k-points) on 4 vCPUs.", "r²SCAN single point with band energies, 3 runs (16 atoms, 84 k-points): from 6 s (bands at 5 k-points) to 23 s (bands at 230 k-points) on 16 vCPUs, summing to 37 s.", "r²SCAN single point with band energies, 2 runs (16 atoms, 84 k-points): 12 s (bands at 30 k-points) and 19 s (bands at 15 k-points) on 4 vCPUs.", "r²SCAN+SOC single point with band energies (16 atoms, 60 k-points, with a search for the band edges over many further k-points): 4 s on one H100 GPU.", "Together these used 50 vCPU-minutes and 4 s of an H100."]}}